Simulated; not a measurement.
{"formula": "LaNbO4", "space_group": "C2/c", "property": "the electronic and static permittivities, Born charges and optical vibrations at Γ", "method": {"name": "the dielectric response, starting from the crystal as relaxed in PBEsol", "program": "our DFT code", "run_in": "PBEsol", "as_run": ["Our DFT code calculated the response to a field and the vibrations at Γ by perturbation theory in PBEsol, for the relaxed crystal. The k-mesh may be coarse for the vibrations. It wasn't refined further, since a small error in their forces would change the static permittivity by under 4%."], "by_quantity": ["birefringence: PBEsol, of the electrons alone, at long wavelengths; in size", "refractive index: PBEsol, of the electrons alone, at long wavelengths"], "in_general": "Perturbation theory gives the electronic permittivity and, except in most magnets, the Born charges. Where it can't take the ground state's functional, another stands in. Harmonic vibrations give the ions' part. Against measurements, r²SCAN's electronic permittivity was typically 5% off (HSE06's 2%), at worst 31% high or 66% low, and the top frequency 3%. Across 120 crystals, r²SCAN's static permittivity was typically 4% off below 20, and 21% above. Our DFT code gives the electrons' response and force constants. A repeat uses VASP. Our own scripts take slopes where runs give only forces or Berry phases, impose symmetry and sum rules, find the modes, and apply Gonze and Lee's formulas."}, "caution": "Some of these results are doubtful; see the notes after them.", "values": {"electronic_permittivity": 4.92, "static_permittivity": 23.9, "refractive_index": 2.219, "birefringence": 0.12, "lowest_optical_vibration_at_Γ_in_cm⁻¹": 111, "highest_vibration_at_Γ_without_the_longitudinal_shift_in_cm⁻¹": 783, "highest_vibration_at_Γ_with_the_longitudinal_shift_in_cm⁻¹": 807}, "structure": {"cell": {"a": 7.248, "b": 11.421, "c": 5.157, "beta": 130.24}, "sites": [["La", "4e", 0, 0.1305, 0.25], ["Nb", "4e", 0, 0.6004, 0.25], ["O", "8f", 0.149, 0.2954, 0.6607], ["O", "8f", 0.2351, 0.4685, 0.1926]], "relaxed_in": "PBEsol", "starting_structure": "a measured one from the Crystallography Open Database"}, "notes_on_the_results": {"notes": ["Our DFT code calculated the response to a field and the vibrations at Γ by perturbation theory in PBEsol, for the relaxed crystal. The k-mesh may be coarse for the vibrations. It wasn't refined further, since a small error in their forces would change the static permittivity by under 4%.", "Electronic permittivity ε∞, with the ions held: 4.73 along b, and from 4.79 to 5.26 in the plane of a and c, with a mean of 4.92. Well below the gap and above the vibrations, the mean gives a refractive index of 2.219, and the birefringence is 0.120.", "Born charges in e, as means over directions: La +4.62 (principal values +4.32, +4.42 and +5.12), Nb +5.50 (principal values +4.60, +5.25 and +6.64), O1 −2.53 (principal values −4.40, −2.03 and −1.15), O2 −2.53 (principal values −3.88, −1.91 and −1.80).", "Static permittivity, with the ions free and the cell held: 15.3 along b, and from 16.6 to 39.7 in the plane of a and c, with a mean of 23.9. Of the 19.0 that the ions add to the mean, 9.08 comes from the vibration at 120 cm⁻¹ (kinetic energy 82% O) and 1.89 from that at 163 cm⁻¹ (81% O and 18% La). The polar vibrations' mean frequency, weighted by what each adds and taken over inverse squares, is 152 cm⁻¹.", "Optical vibrations at Γ, without the longitudinal shift, run from 111 to 783 cm⁻¹, and number 33. The lowest one's kinetic energy is 70% La and 24% Nb, and the highest one's 95% O. With the field that a long polar wave brings, the highest frequency in any direction is 807 cm⁻¹, and that vibration's kinetic energy is 81% O and 18% Nb."]}, "run_times": {"this_calculation": ["Our DFT code, PBEsol DFPT Γ-point phonons, permittivity and Born charges with their ground state (12 atoms, 60 k-points, 60-point k-mesh for the density and further k-points of its own for the field's response): 10 s on 16 vCPUs (AMD EPYC)."]}}